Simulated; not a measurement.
{"material": "amorphous Sb₅₁Ge₁₁Te₃₈", "family": "selector and phase-change alloys", "design": {"base": "Sb", "second": "Ge", "second_percent": 11, "third": "Te", "third_percent": 38, "fourth": null, "fourth_percent": 0}, "nominal_atomic_percent": {"Ge": 11.0, "Sb": 51.0, "Te": 38.0}, "method": "One cell of this glass, which learned potentials quenched from the melt and DFT then relaxed. One cell's values scatter about the glass's. The melts were cooled under a load, which was chosen to bring six trial glasses near their measured densities. So fast a quench leaves more disorder than a real glass has, and the composition may really crystallise or unmix. VASP then calculated the cells in r²SCAN+rVV10 at one k-point, without spin. A cell counts as relaxed if no force is over 0.15 eV/Å. A learned potential proposes how the ions follow a strain or a field, and directions in which it slides are pinned. That can leave one cell's modulus a fifth too high. The moduli are Voigt's averages, an upper bound. Neighbours are counted within 0.4 Å of the sum of their covalent radii but not across four-membered rings, and their means are over the atoms. The mean bond length averages each kind of bond's median. The formation energy is from the elements' crystals and molecules, whose runs had their own cutoff and k-meshes, with no correction. The electrons' responses are plain r²SCAN's. The spectrum is of independent electrons on a finer mesh, with the empty bands raised by HSE06's shift. Tauc's line is fitted where α is 100,000 to 400,000 per cm. The index is at 1550 nm, from that spectrum alone. The index leaves out the defects' absorption, below the Tauc gap or under 0.25 eV in r²SCAN. A nearly gapless cell's index can be a fifth from the others'.", "check_against_measurements": {"summary": "Against measurements on chalcogenide films and glasses, this method's mean error, and its root-mean-square error in a change, were: density 3% low and 4% (32 cases, and 1 with no value); Young's modulus 14% low and 20% (32 cases); index 7% high and 11% (18 cases); dielectric constant κ 4% high and 24% (8 cases, and 2 with no value); Tauc gap 22% low and 29% (27 cases). Over amorphous materials of all sorts, they were 1% high and 2% for 50 bond lengths, and 1% high and 13% for 53 coordination numbers. Between like materials the Tauc gap did no better than predicting no change. There were too few cases to judge dielectric constant κ. No formation energy or thermal conductivity was compared.", "properties": {"density": {"bar": "met", "least_change_taken_as_resolved": "10%"}, "Young's modulus": {"bar": "missed, with an error in a change of 20%, against a bar of 13% and 44% for predicting no change", "least_change_taken_as_resolved": "22%"}, "refractive index": {"bar": "missed, with an error in a change of 11%, against a bar of 3.5% and 22% for predicting no change", "least_change_taken_as_resolved": "13%"}, "mean bond length": {"bar": "missed, with an error in a change of 2.7% among films, against a bar of 2% and 22% for predicting no change", "least_change_taken_as_resolved": "4%"}, "mean coordination number": {"bar": "missed, with an error in a change of 13% (15% among films), against a bar of 10% and 69% for predicting no change", "least_change_taken_as_resolved": "17%"}}, "failed": {"Tauc gap, between like materials": "an error in a change of 29%, against a bar of 9% and 24% for predicting no change"}}, "atoms_in_the_cell": {"Ge": 11, "Sb": 52, "Te": 39}, "density_g_per_cm3": 5.865, "youngs_modulus_gpa": 23.299, "mean_coordination": 2.941, "mean_bond_length_angstrom": 2.851, "formation_energy_ev_per_atom": 0.07, "bulk_modulus_gpa": 16.742, "shear_modulus_gpa": 9.187, "failures": [], "structure_from_the_learned_potential": {"cubic_cell_side_angstrom": 14.857, "positions_angstrom": {"Ge": [[12.763, 8.734, 7.701], [14.377, 12.536, 7.56], [0.094, 9.76, 13.484], [1.568, 9.428, 6.445], [4.351, 9.253, 3.746], [14.707, 7.385, 1.409], [14.495, 1.457, 11.918], [9.43, 12.126, 5.476], [11.432, 0.234, 13.583], [0.667, 0.61, 9.104], [0.837, 6.331, 5.012]], "Sb": [[10.418, 3.24, 1.432], [10.593, 0.74, 11.074], [5.573, 11.077, 14.043], [4.192, 5.993, 0.816], [7.246, 2.253, 5.438], [3.794, 1.622, 3.46], [3.562, 12.94, 9.025], [13.339, 14.019, 9.578], [10.4, 11.187, 12.951], [3.752, 4.386, 4.31], [14.526, 12.065, 11.338], [1.957, 1.902, 0.198], [1.705, 13.66, 12.647], [7.308, 13.312, 14.615], [8.433, 9.823, 8.106], [4.771, 2.265, 14.613], [9.006, 6.997, 1.931], [10.916, 13.496, 2.095], [12.39, 3.751, 5.369], [3.807, 1.904, 7.531], [6.358, 2.064, 2.171], [9.856, 3.84, 8.783], [11.203, 3.835, 13.432], [10.424, 8.14, 6.094], [14.334, 0.355, 4.968], [6.243, 13.477, 8.226], [9.245, 11.405, 0.976], [5.165, 0.22, 5.593], [3.961, 11.965, 11.811], [10.834, 7.924, 14.701], [9.697, 4.371, 4.429], [8.784, 1.332, 7.731], [11.889, 10.142, 10.32], [7.647, 4.102, 10.615], [7.949, 8.838, 4.293], [9.488, 0.625, 0.558], [1.771, 3.139, 12.286], [8.727, 2.361, 12.63], [3.034, 9.317, 11.159], [7.446, 9.643, 12.419], [2.87, 0.488, 10.59], [6.134, 4.913, 2.714], [4.507, 9.559, 8.674], [5.347, 7.696, 11.973], [14.739, 3.02, 8.236], [8.156, 4.661, 0.267], [0.568, 6.667, 10.16], [0.786, 11.033, 2.953], [14.65, 5.267, 12.586], [3.321, 13.414, 0.748], [6.603, 11.09, 9.944], [6.446, 10.346, 2.156]], "Te": [[5.958, 7.152, 9.289], [5.592, 7.658, 5.436], [12.407, 1.276, 6.943], [3.13, 11.188, 5.161], [12.72, 3.109, 10.732], [8.835, 13.203, 11.75], [10.744, 10.364, 4.033], [1.86, 4.346, 1.6], [9.568, 14.484, 4.415], [0.947, 13.813, 2.324], [2.732, 10.635, 0.888], [6.775, 8.012, 0.465], [5.454, 4.101, 6.736], [6.563, 1.327, 9.484], [6.946, 11.318, 5.621], [1.37, 7.324, 13.98], [13.42, 1.755, 14.378], [8.763, 5.673, 6.888], [9.343, 6.144, 12.863], [13.124, 8.327, 12.059], [13.308, 12.424, 5.197], [2.227, 7.745, 3.028], [2.451, 7.053, 7.079], [0.582, 10.399, 8.739], [13.529, 9.832, 1.07], [11.594, 6.648, 3.92], [13.113, 2.375, 3.049], [9.839, 8.253, 10.048], [5.762, 13.481, 2.347], [14.184, 8.695, 5.22], [12.678, 12.774, 13.779], [5.039, 4.74, 13.213], [5.493, 0.316, 12.845], [1.621, 14.093, 6.94], [2.236, 4.416, 9.406], [10.172, 12.098, 7.984], [13.16, 6.231, 8.499], [12.575, 5.853, 0.632], [1.517, 2.738, 5.808]]}}, "structure_relaxed_by_dft": {"cubic_cell_side_angstrom": 15.078, "positions_angstrom": {"Ge": [[12.797, 8.489, 7.732], [14.694, 12.611, 7.586], [0.161, 9.816, 13.33], [1.754, 9.624, 6.999], [4.097, 8.956, 4.037], [14.893, 7.595, 1.171], [14.861, 1.405, 12.166], [9.612, 12.253, 5.475], [11.653, 0.418, 13.954], [0.582, 0.474, 9.124], [0.504, 6.533, 5.379]], "Sb": [[10.655, 3.402, 1.446], [10.858, 0.71, 11.371], [5.773, 11.321, 14.128], [4.313, 6.048, 0.942], [7.534, 2.371, 5.754], [3.959, 1.578, 3.571], [3.541, 13.019, 8.94], [13.429, 14.15, 9.478], [10.553, 11.558, 13.455], [3.858, 4.35, 4.4], [14.476, 12.305, 11.517], [2.126, 1.824, 0.258], [1.605, 13.767, 12.707], [7.342, 13.667, 14.693], [8.547, 9.967, 8.208], [4.869, 2.325, 14.888], [9.025, 7.249, 1.777], [11.024, 13.711, 2.104], [12.578, 3.965, 5.506], [3.921, 2.006, 7.619], [6.456, 2.103, 2.25], [10.106, 3.851, 8.988], [11.305, 3.995, 13.678], [10.531, 8.392, 6.075], [14.401, 0.327, 4.916], [6.286, 13.721, 8.276], [9.181, 11.719, 0.942], [5.466, 0.364, 5.715], [4.035, 12.175, 11.919], [10.878, 8.127, 14.758], [9.868, 4.601, 4.539], [9.022, 1.307, 8.01], [12.374, 10.059, 9.975], [7.985, 4.231, 10.893], [7.721, 8.98, 4.347], [9.65, 0.771, 0.658], [1.911, 3.18, 12.416], [8.876, 2.307, 12.762], [3.113, 9.506, 11.336], [7.582, 9.906, 12.444], [2.799, 0.244, 10.617], [6.295, 4.984, 2.809], [4.601, 9.672, 8.85], [5.491, 7.912, 12.226], [14.944, 2.981, 8.384], [8.259, 4.757, 0.454], [0.51, 6.694, 10.346], [0.982, 11.075, 2.888], [14.925, 5.21, 12.768], [3.227, 13.683, 0.56], [6.729, 11.303, 10.047], [5.823, 10.171, 2.352]], "Te": [[5.959, 7.234, 9.557], [5.609, 7.719, 5.763], [12.606, 1.334, 6.897], [3.149, 11.202, 5.086], [13.11, 3.033, 10.878], [9.075, 13.478, 11.901], [10.892, 10.512, 4.0], [2.044, 4.217, 1.821], [9.568, 14.625, 4.422], [1.032, 13.88, 2.331], [2.949, 10.684, 0.823], [6.6, 8.163, 0.481], [5.669, 4.164, 6.96], [6.787, 1.065, 9.735], [7.093, 11.518, 5.587], [1.432, 7.331, 14.063], [13.703, 1.971, 14.552], [9.098, 5.761, 7.074], [9.351, 6.192, 13.052], [13.345, 8.33, 12.002], [13.471, 12.717, 5.212], [1.936, 7.602, 3.192], [2.506, 7.058, 7.121], [0.802, 10.853, 9.429], [13.925, 10.07, 0.738], [11.676, 6.817, 3.969], [13.64, 2.892, 3.228], [10.017, 8.485, 10.163], [5.674, 13.874, 2.066], [14.459, 9.05, 5.688], [12.755, 13.17, 14.328], [5.165, 4.848, 13.575], [5.388, 0.439, 12.978], [1.573, 14.378, 6.888], [2.187, 4.323, 9.681], [10.383, 12.142, 7.999], [13.379, 6.081, 8.624], [12.661, 6.125, 0.464], [1.694, 2.799, 5.96]]}}, "run_times": ["melt and quench on a learned NEP in LAMMPS, and an anneal on PET-MAD-S 1.6, 6 runs (98 to 102 atoms): 684 to 1,430 s each on 4 vCPUs (AMD EPYC, Intel Xeon).", "r²SCAN+rVV10 relaxation in VASP, 6 runs (98 to 102 atoms): 721 to 1,728 s each on 16 vCPUs (AMD EPYC, Intel Xeon).", "a step, with no result, 4 runs: 133 to 11,882 s each on 16 vCPUs (AMD EPYC, Intel Xeon).", "r²SCAN+rVV10 elastic constants in VASP, 6 runs (98 to 102 atoms): 1,495 to 2,870 s each on 16 vCPUs (AMD EPYC, Intel Xeon).", "HSE06 levels in VASP, 4 runs (98 to 102 atoms): 164 to 251 s each on 16 vCPUs (AMD EPYC, Intel Xeon).", "r²SCAN optical spectrum in VASP, 4 runs (98 to 102 atoms): 452 to 679 s each on 16 vCPUs (AMD EPYC, Intel Xeon)."]}